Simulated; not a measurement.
{"material": "amorphous Al₅₀Ti₅₀ oxide", "nominal_atomic_percent": {"Al": 18.18, "O": 63.64, "Ti": 18.18}, "how_its_cells_were_made": "The learned potential PET-MAD-S 1.6 cooled 6 melts of about 99 atoms (starting temperature 3100 to 3400 K) at 67 to 75 K/ps, with its pressure corrected to DFT's, to 45% of their starting temperature, and then to 300 K in a few ps. VASP, in r²SCAN+rVV10 without spin, then relaxed each glass's atoms and volume at 0 K. Springs kept the hot anions from pairing. So fast a quench leaves more disorder than a real glass has, and the composition may really crystallise or unmix.", "cell": "Number 5 of 6. One cell's values scatter about the glass's.", "atoms_in_the_cell": {"Al": 18, "O": 63, "Ti": 18}, "structure": {"method": "A learned potential's quench, last relaxed in r²SCAN+rVV10 by our DFT code.", "cubic_cell_side_angstrom": 10.3, "positions_angstrom": {"Al": [[7.06, 3.54, 5.49], [0.84, 3.43, 2.88], [5.4, 2.64, 8.16], [4.73, 6.46, 10.16], [5.28, 1.17, 0.87], [3.56, 5.13, 2.72], [1.76, 5.24, 0.51], [3.63, 0.47, 2.97], [7.4, 6.39, 5.76], [5.84, 8.74, 1.04], [9.24, 5.2, 3.93], [9.56, 0.49, 5.18], [0.4, 2.58, 0.24], [3.64, 3.27, 0.79], [0.5, 0.16, 2.72], [4.78, 5.08, 7.23], [8.9, 5.22, 0.88], [2.27, 6.69, 8.09]], "O": [[8.99, 2.1, 0.4], [3.54, 0.88, 4.71], [2.26, 9.8, 2.34], [8.3, 8.99, 8.23], [3.63, 7.43, 8.95], [0.73, 5.17, 3.73], [6.25, 6.08, 0.97], [3.57, 4.96, 4.52], [5.14, 2.64, 10.05], [3.34, 10.22, 9.63], [5.59, 6.23, 6.06], [6.82, 1.65, 1.52], [1.8, 3.05, 4.38], [9.28, 6.31, 5.37], [1.75, 5.28, 9.03], [5.7, 10.09, 10.2], [3.89, 1.76, 1.79], [7.3, 8.07, 5.18], [5.58, 6.82, 3.58], [3.65, 5.2, 0.57], [7.78, 6.45, 7.49], [4.91, 1.15, 7.37], [7.67, 4.0, 1.76], [3.06, 6.82, 3.08], [7.24, 2.3, 8.55], [8.78, 6.16, 2.45], [10.24, 8.69, 2.81], [6.95, 2.4, 4.21], [1.65, 7.05, 5.29], [0.13, 2.73, 8.69], [8.01, 4.61, 9.71], [2.31, 1.76, 7.26], [7.2, 8.54, 2.21], [8.92, 6.91, 10.29], [3.27, 6.02, 6.75], [5.05, 4.23, 2.49], [6.2, 10.21, 5.05], [4.23, 7.89, 1.03], [0.98, 0.33, 4.46], [0.66, 7.45, 7.85], [5.77, 9.06, 7.3], [0.75, 1.82, 1.92], [8.51, 3.64, 6.49], [5.1, 9.84, 2.5], [5.81, 3.68, 6.69], [7.4, 5.03, 4.5], [5.54, 5.51, 8.79], [3.2, 9.38, 7.2], [8.12, 0.82, 6.43], [2.33, 4.07, 2.03], [0.02, 1.73, 6.18], [3.82, 3.71, 8.04], [9.41, 3.43, 3.47], [2.18, 2.86, 10.06], [9.04, 0.69, 3.46], [1.21, 4.28, 6.67], [6.06, 7.82, 9.68], [1.46, 6.99, 0.84], [9.53, 9.13, 5.82], [9.41, 9.34, 0.5], [0.59, 9.95, 8.72], [4.35, 8.59, 4.86], [0.17, 4.35, 0.88]], "Ti": [[4.68, 9.05, 8.82], [1.84, 5.05, 5.2], [7.51, 9.41, 6.58], [9.01, 2.32, 7.49], [4.62, 10.28, 6.06], [6.05, 8.72, 3.88], [6.46, 5.3, 2.54], [1.97, 3.53, 8.21], [7.45, 2.83, 0.05], [9.73, 8.59, 9.19], [2.57, 8.0, 1.83], [0.13, 7.57, 6.03], [8.04, 2.19, 2.87], [7.25, 6.27, 9.14], [4.15, 6.79, 5.02], [8.98, 8.06, 1.77], [1.8, 1.65, 5.43], [2.25, 0.19, 8.29]]}}, "density": {"method": "The volume that VASP's r²SCAN+rVV10 gave after the learned potential's quench.", "known_error": "It was 4% from the measured density (root mean square) in 45 oxide glasses and dense films.", "g_per_cm3": 3.58}, "thermal_conductivity": {"method": "Calculated by the harmonic theory of Allen and Feldman, in r²SCAN+rVV10 without spin, by our plane-wave PAW DFT code. That relaxed the cell's atoms again at its volume, to 0.003 eV/Å, and found its force constants by perturbation theory, at 500 eV and Γ. They were interpolated to 4×4×4 wavevectors, with the long-ranged forces of the Born charges. A mode's diffusivity sums its couplings to the others by the heat flux, and we gave that sum's delta function a Gaussian's standard deviation of 1.4 meV, which is four spacings of the lower half of the modes. The modes have Bose–Einstein statistics, and the structure is frozen at every temperature. Anharmonicity, the long free paths of sound waves, any electrons' heat and a film's interfaces are left out.", "known_error": "It usually reads low, and it failed its check on films. For about 55 bulk oxide glasses at room temperature, it gave a median 0.8 of the measured value, and 0.65 to 1.1 for eight in ten. About a quarter of those were measured as diffusivities, which we multiplied by our own heat capacities. For 19 oxide and nitride films the median was 0.8 too, but that range was 0.5 to 1.6, and it predicted the changes between one laboratory's films no better than assuming none. In–Zn and In–Ga–Zn oxides read 0.45 to 0.75, and no oxide of Hf or Zr could be checked. Other temperatures are nearly unchecked, and the cold values can be much lower still, as Si₃N₄'s was at 100 K.", "at_300_k_w_per_m_k": 1.24, "along_x_y_and_z_at_300_k_w_per_m_k": [1.3, 1.1, 1.32], "by_temperature_w_per_m_k": {"100 K": 0.493, "150 K": 0.764, "200 K": 0.971, "250 K": 1.12, "300 K": 1.24, "400 K": 1.38, "500 K": 1.47, "600 K": 1.52}}, "dielectric_response": {"method": "Perturbation theory in r²SCAN+rVV10 by our DFT code, on a shifted 2×2×2 mesh, with the ions' part from the harmonic modes at Γ. One soft mode can dominate that part in a cell.", "known_error": "These weren't themselves checked against measurements. In 356 oxide cells both constants were a median 2% above those of a method in VASP, whose static constant erred by about 25% against measured oxides. That one was 1.6 to 1.8 times too high for five of nine films with much La or Zr, and only 0.4 to 0.6 of the four highest measured constants, those of Nb₂O₅, SrTa₂O₆, LaLuO₃ and a bismuth borate.", "electronic_dielectric_constant": 4.11, "static_dielectric_constant": 16.8, "mean_born_charges_e": {"Al": 3.13, "O": -2.21, "Ti": 4.6}}, "run_times": ["r²SCAN+rVV10 relaxation, perturbation theory with a field and Allen–Feldman sums in our DFT code (99 atoms): 371 s on 16 vCPUs (AMD EPYC)."]}